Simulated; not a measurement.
{"formula": "CaMnAgP", "space_group": "P4/nmm", "property": "relaxed structure and formation energy", "method": {"name": "r²SCAN", "program": "dft", "known_error": "On magnetic metals in our tests, it missed measured formation enthalpies by 0.08 eV per atom and volumes by 2% on average. Its competing phases and elements may have used any of our builds. Put on one zero, their energies agreed within 0.13 meV per atom in nine of ten, but about one magnetic run in fifty ended in another state."}, "notes": ["A learned potential took the relaxation's first steps, and DFT finished it. No distortion of lower symmetry was looked for, except any that an order of spins or orbitals brings, so the crystal may be unstable against one.", "The hull is built from a list of measured and predicted phases of these elements, in the same method. Most of those were relaxed by a learned potential and then loosely by DFT, which in a few left the potential's cell as it was.", "In our tests the cohesive energies of 22 transition metals missed by 0.4 eV per atom on average, and a compound carries its elements' errors in proportion.", "The states at the Fermi level are averaged over about 0.1 eV.", "Our list of phases has no other structure of this formula, so none was compared.", "r²SCAN can give a metal moments that are too large, or that the real one lacks, and can choose the wrong order."], "values": {"formation_energy_eV_per_atom": -0.654, "energy_above_hull_meV_per_atom": 82, "cohesive_energy_eV_per_atom": 3.55, "band_gap_eV": 0.0, "states_at_fermi_level_per_eV_per_atom": 0.57, "unenhanced_sommerfeld_coefficient_mJ_per_K2_per_mol_of_atoms": 1.35, "density_g_per_cm3": 4.85, "volume_Å3_per_atom": 20.01, "magnetic_order": "antiferromagnetic", "kind_of_order_is_decided_in_this_method": true, "net_moment_μB_per_formula_unit": 0.0, "dimensions_of_bonding": 3, "is_polar": false, "nearest_neighbours_Å": {"Mn–P": 2.42, "Ag–Ag": 2.74, "Ca–P": 3.03}, "neighbours": {"Ca": "4 P at 3.03 Å and 4 Ag at 3.22 Å", "Mn": "4 P at 2.42 Å and 4 Mn at 2.74 Å [MnP₄ tetrahedron]", "Ag": "4 Ag at 2.74 Å and 4 Ca at 3.22 Å", "P": "4 Mn at 2.42 Å and 4 Ca at 3.03 Å"}, "shortest_distances_of_other_pairs_Å": {"Ca–Mn": 3.37, "Ca–Ca": 3.88}, "lowest_mixture_of_other_formulas": [{"formula": "CaMn2P2", "space_group": "P-3m1", "share_of_atoms": 0.466, "formation_energy_eV_per_atom": -0.989, "structure_is_from": "the Materials Project"}, {"formula": "Ca6Ag16P", "space_group": "Im-3m", "share_of_atoms": 0.314, "formation_energy_eV_per_atom": -0.338, "structure_is_by_analogy": true}, {"formula": "Ca3P2", "space_group": "C2/m", "share_of_atoms": 0.125, "formation_energy_eV_per_atom": -1.334, "structure_is_from": "OQMD"}, {"formula": "Mn2Ag", "space_group": "I4/mmm", "share_of_atoms": 0.096, "formation_energy_eV_per_atom": -0.03, "structure_is_from": "our own calculations"}], "energy_above_that_mixture_meV_per_atom": 82}, "structure": {"origin_choice": 2, "cell": {"a": 3.875, "c": 10.659}, "sites": [["Ca", "2c", 0.25, 0.25, 0.2583], ["Mn", "2a", 0.75, 0.25, 0], ["Ag", "2b", 0.75, 0.25, 0.5], ["P", "2c", 0.25, 0.25, 0.8635]], "relaxed_in": "r²SCAN", "before_relaxation": {"source": "a calculated one from the Alexandria database", "space_group": "P4/nmm", "origin_choice": 2, "cell": {"a": 3.78, "c": 10.684}, "sites": [["Ca", "2c", 0.25, 0.25, 0.248], ["Mn", "2a", 0.75, 0.25, 0], ["Ag", "2b", 0.75, 0.25, 0.5], ["P", "2c", 0.25, 0.25, 0.8753]]}}, "notes_on_the_results": {"notes": ["Through its 4 P, Ca shares edges with 4 Ca and 4 Mn, and corners with 4 Ca (Ca–P–Ca 129°) and 8 Mn. Through its 4 P, Mn shares edges with 4 Ca and 4 Mn, and corners with 8 Ca and 4 Mn (Mn–P–Mn 106°). That count leaves out Ag.", "The formation energy is relative to fcc Ca, antiferromagnetic δ-Mn (lower in r²SCAN than its usual form), fcc Ag and black P (measured enthalpies usually start from red P or else from white P, which lies higher)."]}, "run_times": {"relaxation_and_ground_state": ["The learned potential PET-OMat, first guess at the structure, which DFT may not use (8 atoms): 7 s on 4 vCPUs (AMD EPYC).", "r²SCAN single point, 16 runs: from 9 s (8 atoms, 288 k-points, light settings) to 36 s (16 atoms, 144 k-points, spin-polarised, light settings) on 4 vCPUs (AMD EPYC), summing to 5.0 min.", "r²SCAN single point, 16 runs (spin-polarised): from 10 s (16 atoms, 144 k-points, light settings) to 2.7 min (32 atoms, 288 k-points) on 16 vCPUs (AMD EPYC), summing to 7.7 min.", "r²SCAN relaxation, 5 runs (spin-polarised): from 14 s (8 atoms, 256 k-points, 6 steps) to 2.0 min (32 atoms, 80 k-points, 6 steps) on 16 vCPUs (AMD EPYC), summing to 3.6 min.", "r²SCAN single point with band energies (16 atoms, 576 k-points, bands at 96 k-points, spin-polarised): 61 s on 16 vCPUs (AMD EPYC).", "Together these used 3.6 vCPU-hours."]}}